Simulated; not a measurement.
{"formula": "Sc4NiPd2Zn", "space_group": "R-3m", "property": "relaxed structure and formation energy", "method": {"name": "r²SCAN", "program": "dft", "known_error": "On alloys and other crystals with few anions or none in our tests, it missed measured formation enthalpies by 0.05 eV per atom and volumes by 1.5% on average. Its competing phases and elements may have used any of our builds. Put on one zero, their energies agreed within 0.13 meV per atom in nine of ten, but about one magnetic run in fifty ended in another state."}, "notes": ["A learned potential took the relaxation's first steps, and DFT finished it. No distortion of lower symmetry was looked for, except any that an order of spins or orbitals brings, so the crystal may be unstable against one.", "The hull is built from a list of measured and predicted phases of these elements, in the same method. Most of those were relaxed by a learned potential and then loosely by DFT, which in a few left the potential's cell as it was.", "In our tests the cohesive energies of 22 transition metals missed by 0.4 eV per atom on average, and a compound carries its elements' errors in proportion.", "The states at the Fermi level are averaged over about 0.1 eV.", "A label such as Sc1 counts that element's sites, in the structure's order.", "Our list of phases has no other structure of this formula, so none was compared."], "values": {"formation_energy_eV_per_atom": -0.656, "energy_above_hull_meV_per_atom": 20, "cohesive_energy_eV_per_atom": 4.46, "band_gap_eV": 0.0, "states_at_fermi_level_per_eV_per_atom": 0.73, "unenhanced_sommerfeld_coefficient_mJ_per_K2_per_mol_of_atoms": 1.72, "density_g_per_cm3": 6.13, "volume_Å3_per_atom": 17.49, "magnetic_order": "none", "dimensions_of_bonding": 3, "is_polar": false, "nearest_neighbours_Å": {"Sc–Ni": 2.73, "Sc–Pd": 2.79, "Sc–Zn": 2.87}, "neighbours": {"Sc1": "1 Ni at 2.73 Å, 4 Pd (3 at 2.79 and 1 at 2.87 Å), 3 Zn at 2.87 Å and 6 Sc (3 at 3.26 and 3 at 3.39 Å)", "Sc2": "4 Pd (1 at 2.80 and 3 at 2.88 Å), 3 Ni at 2.81 Å, 1 Zn at 2.91 Å and 6 Sc (3 at 3.18 and 3 at 3.26 Å)", "Ni": "8 Sc (2 at 2.73 and 6 at 2.81 Å) [cube]", "Pd": "8 Sc at 2.79 to 2.88 Å and 3 Zn at 3.24 Å", "Zn": "8 Sc (6 at 2.87 and 2 at 2.91 Å) and 6 Pd at 3.24 Å"}, "shortest_distances_of_other_pairs_Å": {"Ni–Pd": 3.3}, "lowest_mixture_of_other_formulas": [{"formula": "Sc3Pd2Zn", "space_group": "P4/mmm", "share_of_atoms": 0.75, "formation_energy_eV_per_atom": -0.746, "structure_is_from": "OQMD"}, {"formula": "ScNi", "space_group": "Pm-3m", "share_of_atoms": 0.25, "formation_energy_eV_per_atom": -0.466, "structure_is_from": "the Materials Project"}], "energy_above_that_mixture_meV_per_atom": 20}, "structure": {"cell": {"a": 4.627, "c": 22.635}, "sites": [["Sc", "6c", 0, 0, 0.1207], ["Sc", "6c", 0, 0, 0.3713], ["Ni", "3a", 0, 0, 0], ["Pd", "6c", 0, 0, 0.2477], ["Zn", "3b", 0, 0, 0.5]], "relaxed_in": "r²SCAN", "before_relaxation": {"source": "a calculated one from the Alexandria database", "space_group": "R-3m", "cell": {"a": 4.657, "c": 22.833}, "sites": [["Sc", "6c", 0, 0, 0.1205], ["Sc", "6c", 0, 0, 0.3712], ["Ni", "3a", 0, 0, 0], ["Pd", "6c", 0, 0, 0.2471], ["Zn", "3b", 0, 0, 0.5]]}}, "notes_on_the_results": {"notes": ["The formation energy is relative to hcp Sc (ferromagnetic in r²SCAN, unlike the real metal; the moments lower that metal by about 40 meV per Sc atom), ferromagnetic fcc Ni, fcc Pd (ferromagnetic in r²SCAN, unlike the real metal; the moments lower that metal by about 10 meV per Pd atom) and hcp Zn.", "No lower state came from starting with parallel or opposed spins. The first, coarse run had moments, which died in the relaxation."]}, "run_times": {"relaxation_and_ground_state": ["The learned potential PET-OMat, first guess at the structure, which DFT may not use (8 atoms): 10 s on 4 vCPUs (AMD EPYC).", "r²SCAN single point, 15 runs: from 7 s (8 atoms, 256 k-points, light settings) to 27 s (16 atoms, 128 k-points, spin-polarised, light settings) on 4 vCPUs (AMD EPYC), summing to 3.9 min.", "r²SCAN single point, 2 runs (16 atoms, 128 k-points, spin-polarised, light settings): 16 to 21 s each on 16 vCPUs (AMD EPYC).", "r²SCAN relaxation, 2 runs (8 atoms, 256 k-points, spin-polarised, 4 steps): 13 s each on 16 vCPUs (AMD EPYC).", "r²SCAN single point with band energies (8 atoms, 392 k-points, bands at 154 k-points): 17 s on 4 vCPUs (AMD EPYC).", "Together these used 34 vCPU-minutes."]}}